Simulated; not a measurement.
{"formula": "LaCoP", "space_group": "P6_3/mmc", "property": "optical response and colour of a metal", "method": {"name": "r²SCAN", "program": "dft", "known_error": "In our tests on 21 metals, its reflectance near 633 nm missed the measured one by 4 percentage points in the median, but by 19 to 28 in copper, TiN and AuAl₂, and in an earlier test by 38 in VN."}, "notes": ["The spectrum is that of independent particles, without local fields or spin–orbit coupling. The free electrons' damping isn't calculated, but taken as 0.1 eV. The transitions between bands are smeared by 0.1 eV, and their lifetimes, which would smooth peaks and dips, are left out.", "A reflectance is a flat surface's at normal incidence, and the colour is that of its mirror reflection in daylight. They and ε are means over polarisations. The film is free-standing and has that mean ε, and the sunlight is AM1.5G. The sphere is far smaller than the wavelength, and a value for a range is a mean over photon energy.", "The lowest plasmon is taken as the first energy at which ε₁ rises through zero with an ε₂ under 2, or under 5 if that zero is sharp. The strongest peak of energy loss can lie far higher. Over 8 eV ε₁ often grazes zero, so the plasmon can be many eV wide, and another zero could have counted. Its energy hasn't been tested against measurement.", "The remaining notes are on the crystal's structure and ground state.", "r²SCAN puts the magnetic metals Cr, Fe and Co too low in energy beside many of their compounds, so one that has been made can seem unstable, most of all where that element is among its competing phases.", "r²SCAN can give a metal moments that are too large, or that the real one lacks, and can choose the wrong order."], "caution": "Some of these results are doubtful; see the notes after them.", "structure": {"cell": {"a": 3.941, "c": 8.519}, "sites": [["La", "2a", 0, 0, 0], ["Co", "2c", "1/3", "2/3", 0.25], ["P", "2d", "1/3", "2/3", 0.75]], "relaxed_in": "r²SCAN", "starting_structure": "a calculated one from the Alexandria database"}, "values": {"unscreened_plasma_energy_of_free_electrons_eV": 2.98, "least_unscreened_plasma_energy_over_polarisations_eV": 1.43, "polarisation_of_plasmon_and_onset": "across c", "lowest_plasmon_eV": 14.85, "interband_onset_eV": null, "reflectance_percent": {"450 nm": 38, "550 nm": 41, "633 nm": 48, "650 nm": 50}, "permittivity_at_633_nm": {"ε1": -1.8, "ε2": 10}, "interband_ε2": {"0.5 eV": 74, "0.75 eV": 33, "1 eV": 31, "1.25 eV": 21, "1.5 eV": 18, "2 eV": 9.6, "3 eV": 8.4, "5 eV": 6.8}, "plasmonic_quality_−ε1/ε2_at_633_nm": 0.17, "colour_CIELAB": {"L*": 70, "a*": 3, "b*": 4, "C*": 5}, "sunlight_absorbed_by_an_opaque_piece_percent": 48, "daylight_through_a_10_nm_film_percent": 41, "width_of_hyperbolic_range_eV": 0.0, "absorption_of_a_small_sphere_in_water_um2_per_um3": {"400 to 700 nm": 22, "700 to 1350 nm": 7.1}, "mean_interband_ε2_from_800_to_2500_nm": 32}, "ground_state": {"method": "r²SCAN", "program": "dft", "energy_above_hull_meV_per_atom": 195, "magnetic_order": "antiferromagnetic", "kind_of_order_is_decided_in_this_method": false}, "notes_on_the_results": {"notes": ["The free electrons' plasma energy is 2.98 eV (3.5 across c and 1.4 along c). The plasmon is given for light polarised across c, where the crystal conducts best. That polarisation's ε₁ first rises through zero at 2.14 eV, but with an ε₂ of 8.9 that is too damped to count as a plasmon. The lowest zero that is sharp, or has little loss, is the plasmon at 14.85 eV.", "Up to 8 eV, the mean ε₂ of the transitions between bands has local peaks of 8.4 at 6.0 eV and 8.2 at 7.4 eV. For light polarised across c, the ε₂ of the transitions between bands is already over 1 at 0.3 eV, the lowest energy that is looked at, so no onset is given. A clear window, in which it stays under 1 just above the plasmon, is looked for only where the plasmon lies under 5 eV.", "At 633 nm, by axis, ε is −3.7 + 9.8i across c and 2.1 + 11i along c. Depending on the polarisation, it reflects 51% across c and 41% along c, a contrast of 10 points.", "The absorption of a small sphere of it in water has no strong, clear peak between 0.5 and 5 eV, but rises to 47 μm² per μm³ by 5 eV. The sphere's plasmon needs ε₁ near −3.5 and a small ε₂.", "From 0.78 eV to 2.14 eV, ε₁ is negative for one polarisation and positive for another, and that is the widest of several such stretches. But to count as hyperbolic it has to be larger in size than ε₂ in both, and no such range is 0.05 eV wide. Within that stretch it comes nearest at 0.88 eV, where ε is −11 + 38i across c and 6.8 + 26i along c.", "These are the figures of the magnetic order that is given, and can change much with that order. The plasma energy and colour can be far off if the moments are false. Its magnetic order, with its orbitals, has less symmetry than the structure, and so adds to any difference between polarisations. Domains, or warmth, would average that part out. r²SCAN misplaces the f levels of La, so the transitions from or to them are unreliable.", "The remaining notes are on the crystal's structure and ground state.", "Learned potentials relaxed some other structures of this formula and put them higher, and DFT didn't calculate them, so one may still be lower.", "The magnetic order is undecided, since the lowest states are too close to rank with confidence."]}, "run_times": {"this_property": ["r²SCAN single point with independent-particle optics (12 atoms, 507 k-points, 203 bands, k·p interpolation between the k-points, spin-polarised): 2.0 min on 16 vCPUs (AMD EPYC)."]}}